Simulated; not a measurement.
{"formula": "Pr4NS3Cl3", "space_group": "P6_3mc", "property": "dielectric response", "method": {"name": "r²SCAN perturbation theory, at 0 K", "program": "our DFT code", "known_error": "In our tests against measurements, in r²SCAN, electronic permittivities of main-group and closed-shell compounds were typically 4% too high (65 crystals), and static ones under 20 were 4% off (85, mostly measured at room temperature), but no tested crystal had 4f in the core without being an oxide."}, "notes": ["The indices and the reflectance, at normal incidence, hold well below the gap and above the vibrations, and the polarisability is by Clausius and Mossotti's relation. A single permittivity is a mean over directions, and the single index and the reflectance follow from the mean electronic permittivity. The principal indices are listed lowest first, and the birefringence is their spread.", "Tensors have x along a and y in the plane of a and b, and a Born tensor is that of the atom at its site's listed position, with a row for each direction of the field. An element's sites are numbered in the structure's order.", "The listed frequencies are harmonic, at Γ and transverse, with each degenerate set given once. Stability away from Γ wasn't calculated.", "The static permittivity is for a cell that keeps its shape, so it leaves out any part from a piezoelectric strain.", "The remaining notes are on the crystal's structure and ground state.", "Pr is calculated as trivalent, with its 4f electrons held in the core, so their moment and levels are left out. Its PAW file is pslibrary's, regenerated with an added f projector that was set by agreement with VASP.", "The gap in r²SCAN is usually too narrow, but the 4f levels that are left out, above all Pr's and Tb's, can really lie inside a wide gap, and make the real one narrower still."], "values": {"static_permittivity": 14.7, "electronic_permittivity": 5.28, "ionic_permittivity": 9.47, "refractive_index": 2.3, "principal_refractive_indices": [2.263, 2.263, 2.363], "birefringence": 0.1, "reflectance_below_the_gap": 0.155, "electronic_polarisability_Å3_per_formula_unit": 37.3, "static_permittivity_tensor": [[13.6, 0, 0], [0, 13.6, 0], [0, 0, 17.1]], "electronic_permittivity_tensor": [[5.12, 0, 0], [0, 5.12, 0], [0, 0, 5.59]], "born_charges_e": [{"site": "Pr1", "mean": 4.02, "tensor": [[3.31, 0, 0], [0, 3.31, 0], [0, 0, 5.43]]}, {"site": "Pr2", "mean": 3.91, "tensor": [[3.8, 0.22, -0.23], [0.22, 4.06, 0.13], [-0.11, 0.06, 3.87]]}, {"site": "N", "mean": -3.79, "tensor": [[-3.58, 0, 0], [0, -3.58, 0], [0, 0, -4.21]]}, {"site": "S", "mean": -2.47, "tensor": [[-2.51, 0.43, -0.27], [0.43, -2.01, 0.15], [-0.14, 0.08, -2.89]]}, {"site": "Cl", "mean": -1.51, "tensor": [[-1.31, -0.46, -0.18], [-0.46, -1.84, 0.1], [-0.12, 0.07, -1.39]]}], "infrared_active_frequencies_cm-1": [71, 86, 101, 112, 131, 143, 164, 170, 188, 195, 210, 215, 234, 247, 267, 465, 505], "permittivity_that_each_adds": [0.53, 0.45, 0.32, 1.08, 0.31, 0.0, 0.05, 0.68, 2.91, 1.65, 0.07, 0.62, 0.04, 0.02, 0.0, 0.32, 0.41], "other_optical_frequencies_cm-1": [34, 60, 69, 76, 81, 88, 91, 110, 128, 139, 159, 161, 167, 178, 191, 191, 204, 219, 226, 234, 245, 272, 278, 464, 511], "highest_polar_longitudinal_frequency_cm-1": 541}, "structure": {"cell": {"a": 9.407, "c": 6.938}, "sites": [["Pr", "2b", "1/3", "2/3", 0], ["Pr", "6c", 0.2014, 0.7986, 0.4639], ["N", "2b", "1/3", "2/3", 0.3438], ["S", "6c", 0.4682, 0.5318, 0.743], ["Cl", "6c", 0.1312, 0.8688, 0.0729]], "relaxed_in": "r²SCAN", "starting_structure": "a measured one from the Crystallography Open Database"}, "ground_state": {"method": "r²SCAN", "program": "our DFT code", "energy_above_hull_meV_per_atom": 0, "magnetic_order_without_4f_moments": "none"}, "notes_on_the_results": {"notes": ["Of the 9.47 that the ions add to the mean permittivity, 2.91 comes from the vibration at 188 cm⁻¹ (kinetic energy 51% Cl, 31% S and 18% Pr), 1.65 from that at 195 cm⁻¹ (83% S and 11% Pr) and 1.08 from that at 112 cm⁻¹ (90% Cl). The lowest vibration that adds 0.1 or more is at 71 cm⁻¹ (59% Pr and 35% Cl), and adds 0.53. The polar vibrations' mean frequency, weighted by what each adds and taken over inverse squares, is 142 cm⁻¹.", "The lowest optical vibration's kinetic energy is 83% Pr and 16% S, and the highest one's 95% N."]}, "run_times": {"this_property": ["Our DFT code, r²SCAN DFPT Γ-point phonons, permittivity and Born charges with their ground state (22 atoms, 36 k-points, 6×6×6 k-mesh for the field's response in a reduced basis): 17 min on 16 vCPUs (Intel Xeon)."]}}